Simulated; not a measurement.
{"formula": "LaMg2SnGe", "space_group": "I4mm", "property": "relaxed structure and formation energy", "method": {"name": "r²SCAN", "program": "dft", "known_error": "On alloys and other crystals with few anions or none in our tests, it missed measured formation enthalpies by 0.05 eV per atom and volumes by 1.5% on average. Its competing phases and elements may have used any of our builds. Put on one zero, their energies agreed within 0.13 meV per atom in nine of ten, but about one magnetic run in fifty ended in another state."}, "notes": ["A learned potential took the relaxation's first steps, and DFT finished it. No distortion of lower symmetry was looked for, except any that an order of spins or orbitals brings, so the crystal may be unstable against one.", "The values with spin–orbit coupling rest on a further run, with no atom moved. All the others leave it out.", "The hull is built from a list of measured and predicted phases of these elements, in the same method. Most of those were relaxed by a learned potential and then loosely by DFT, which in a few left the potential's cell as it was.", "The states at the Fermi level are averaged over about 0.1 eV.", "Our list of phases has no other structure of this formula, so none was compared.", "r²SCAN puts grey tin, the reference for Sn, about 0.1 eV per atom too far below white tin, the metal (against the real difference in Mehl et al., arXiv:2010.07168). So a metal's formation energy can be about 0.1 eV too high for each Sn atom, as our fit to measured intermetallics also finds, with a wide scatter. That changes its energy above the hull only where elemental Sn is a competing phase."], "values": {"formation_energy_eV_per_atom": -0.574, "energy_above_hull_meV_per_atom": 44, "cohesive_energy_eV_per_atom": 3.47, "band_gap_eV": 0.0, "states_at_fermi_level_per_eV_per_atom": 0.48, "unenhanced_sommerfeld_coefficient_mJ_per_K2_per_mol_of_atoms": 1.12, "density_g_per_cm3": 5.12, "volume_Å3_per_atom": 24.55, "magnetic_order": "none", "formation_energy_with_spin_orbit_eV_per_atom": -0.576, "band_gap_with_spin_orbit_eV": 0.0, "states_at_fermi_level_with_spin_orbit_per_eV_per_atom": 0.48, "dimensions_of_bonding": 3, "is_polar": true, "nearest_neighbours_Å": {"Sn–Ge": 2.72, "Mg–Ge": 2.74, "La–Ge": 3.45}, "neighbours": {"La": "4 Ge at 3.45 Å, 4 Sn at 3.45 Å and 8 Mg (4 at 3.69 and 4 at 3.89 Å)", "Mg": "2 Ge at 2.74 Å, 2 Sn at 2.88 Å, 4 Mg at 3.17 Å and 4 La (2 at 3.69 and 2 at 3.89 Å)", "Sn": "1 Ge at 2.72 Å, 4 Mg at 2.88 Å and 4 La at 3.45 Å", "Ge": "1 Sn at 2.72 Å, 4 Mg at 2.74 Å and 4 La at 3.45 Å"}, "lowest_mixture_of_other_formulas": [{"formula": "La4Mg5Sn6", "space_group": "Cmc2_1", "share_of_atoms": 0.404, "formation_energy_eV_per_atom": -0.69, "structure_is_from": "Alexandria"}, {"formula": "La4Mg5Ge6", "space_group": "Cmc2_1", "share_of_atoms": 0.288, "formation_energy_eV_per_atom": -0.749}, {"formula": "Mg2Ge", "space_group": "Fm-3m", "share_of_atoms": 0.254, "formation_energy_eV_per_atom": -0.351, "structure_is_from": "the Materials Project"}, {"formula": "La2Sn5", "space_group": "Cmmm", "share_of_atoms": 0.054, "formation_energy_eV_per_atom": -0.641, "structure_is_from": "the Materials Project"}], "energy_above_that_mixture_meV_per_atom": 44}, "structure": {"cell": {"a": 4.479, "c": 12.239}, "sites": [["La", "2a", 0, 0, 0], ["Mg", "4b", 0, 0.5, 0.24], ["Sn", "2a", 0, 0, 0.3884], ["Ge", "2a", 0, 0, 0.611]], "relaxed_in": "r²SCAN", "before_relaxation": {"source": "a calculated one from the Open Quantum Materials Database", "space_group": "I4mm", "cell": {"a": 4.474, "c": 12.381}, "sites": [["La", "2a", 0, 0, 0], ["Mg", "4b", 0, 0.5, 0.2392], ["Sn", "2a", 0, 0, 0.3885], ["Ge", "2a", 0, 0, 0.6093]]}}, "notes_on_the_results": {"notes": ["The formation energy is relative to double hcp La, hcp Mg, grey Sn and diamond Ge.", "No lower state came from starting with parallel or opposed spins. The first, coarse run had moments, which died in the relaxation."]}, "run_times": {"relaxation_and_ground_state": ["The learned potential PET-MAD, first guess at the structure, which DFT may not use (5 atoms): 10 s on 4 vCPUs (Intel Xeon).", "r²SCAN single point, 8 runs: from 8 s (5 atoms, 256 k-points, light settings) to 21 s (10 atoms, 128 k-points, spin-polarised, light settings) on 4 vCPUs (AMD EPYC), summing to 1.7 min.", "r²SCAN single point (10 atoms, 144 k-points, spin-polarised, light settings): 11 s on 16 vCPUs (AMD EPYC).", "r²SCAN relaxation, 2 runs (5 atoms, 288 k-points, spin-polarised, 5 steps): 31 to 34 s each on 4 vCPUs (AMD EPYC).", "r²SCAN single point with band energies (5 atoms, 400 k-points, bands at 172 k-points): 21 s on 4 vCPUs (AMD EPYC).", "r²SCAN single point with density of states (5 atoms, 147 k-points, 1,176-point k-mesh for the density of states): 13 s on 4 vCPUs (AMD EPYC).", "r²SCAN+SOC single point with density of states (5 atoms, 147 k-points, 1,176-point k-mesh for the density of states): 14 s on 16 vCPUs (AMD EPYC).", "Together these used 21 vCPU-minutes."]}}